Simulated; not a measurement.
{"material": "amorphous SiO₂/largely crystalline HfO₂ with an oxide layer of 75% Li and 25% Dy", "family": "dipole layers between amorphous silica and largely crystalline hafnia", "design": {"dopant": "Li", "codopant": "Dy", "share": 25}, "added_cations_1e14_per_cm2": {"Dy": 1.81, "Li": 5.44}, "method": "Learned potentials made this structure. NEP89 quenched the two films, and PET-MAD relaxed them, and then, with every mass set to 25 u, melted the middle of the stack at 5000 K, held it at 3200 K for 4.5 ps, cooled it to 1400 K in 9 ps and then to 100 K, and relaxed it. r²SCAN in our DFT code at 500 eV (PAW, Γ point, dipole correction) then relaxed it for up to 12 steps, towards 0.12 eV/Å. Atoms tagged 0 stayed where the potentials put them, and those tagged 2 moved as one body. The undoped stacks' and crystalline oxides' values were calculated beforehand in our DFT code, with the same PAW files. A threshold shift is the vacuum step of a blank, which is the same stack with a layer of HfO₂, less this stack's. The learned potential is poor for open 4f shells, so it melted Y in place of Dy, and only the DFT relaxation tells the two apart. There Dy is trivalent, with its 4f electrons held in the core, so their levels are left out of the gap.", "check_against_measurements": "This method missed its check: for six elements, differences between mean shifts were 0.32 V off, where 0.25 was allowed and predicting no change gives 0.44. That supports a large change's direction, and not its size. The other quantities are unchecked. Measured with Dy alone, in other stacks: about −0.25 V from a 1 nm cap, of which an unknown share reached the interface (Van Elshocht et al., Journal of Vacuum Science and Technology B 27, 209, 2009). No measured shift was compared for Li.", "limits": "There is no silicon channel, gate metal or fixed charge, and the layer was put at the interface by hand. The potentials have no explicit long-range electrostatics. PET-MAD's energies favour large dipoles more than r²SCAN's do, so it probably exaggerates differences between layers. The slab's free faces can set its gap. The melt's height is fixed by an assumed volume for each oxide, which the added thickness mostly repeats.", "note": "This is one small glass. Its step scatters from glass to glass by 0.6 to 1.2 V, depending on the layer, so only the mean of many is a prediction. A state's shares are as our DFT code divides it among the atoms, and another division would give other shares.", "caution": "Some of these results are doubtful; see the notes after them.", "zero_of_the_shifts": "The blank only adds HfO₂ to HfO₂, which should shift nothing, yet its vacuum step lies 0.26 ± 0.05 V from that of the stack with no layer, for an unknown cause. So the zero of these shifts is unsure by about that much, and those from the blank were mostly more negative than the measured ones.", "threshold_shift_of_all_cells_V": {"mean": -0.707, "standard_error": 0.075, "cells": 128, "mean_from_the_stack_with_no_layer": -0.443}, "r2SCAN": {"vacuum_step_hafnia_less_silica_eV": -2.116, "slab_gap_eV": 4.021, "highest_filled_state_shares": {"Si": 0.01, "O": 0.95, "Hf": 0.03, "Li": 0.01, "Dy": 0.01}, "lowest_empty_state_shares": {"Si": 0.0, "O": 0.39, "Hf": 0.61, "Li": 0.0, "Dy": 0.0}, "threshold_shift_V": 0.637, "largest_force_left_eV_per_angstrom": 0.417, "dopants": {"Dy": {"effective_coordination_number": 5.15, "oxygen_bond_angstrom": 2.231, "share_of_its_oxygens_on_Si": 0.91, "share_of_its_oxygens_on_Hf": 0.36}, "Li": {"effective_coordination_number": 3.41, "oxygen_bond_angstrom": 2.029, "share_of_its_oxygens_on_Si": 0.74, "share_of_its_oxygens_on_Hf": 0.53}}, "Si_O_Si_bridges": 39, "oxygens_on_one_Si": 19, "O_O_bonds": 0}, "structure_from_the_learned_potentials": {"cell_angstrom": [10.5, 10.5, 28.0], "elements": "Si O Si O O O O O O Si O O Si O O O Si O O O Si O O O Si O O O O O Si O Si Si Si Si Si Si O O O O O Si Si O O O Si O O Si O Si Si O O Si O Si O O O O Si O O O O O Si O O Hf O O O O O O O O Hf Hf O Hf O O Hf O O O O O O O O O Hf Hf Hf Hf Hf Hf Hf O Hf O O O O O Hf Hf Hf Hf O O O Hf O O O Hf O O O Hf O O O O O Hf Hf O O O O Hf O Hf O O Li Li O Li O Li O O Li O Li Dy Dy O", "tags": "00101001100001000111111100000101000011100011011011010110011001000110111021122122111211212121211222121211122111121121221122221122221212211212122111111111111111", "positions_angstrom": [[4.132, 8.754, 5.975], [2.688, 8.373, 5.274], [8.608, 0.159, 13.591], [7.721, 10.191, 6.337], [7.836, 7.181, 12.426], [3.812, 10.216, 6.583], [1.936, 1.716, 6.094], [4.8, 2.071, 10.29], [5.054, 8.745, 11.782], [5.612, 3.394, 6.687], [0.353, 2.418, 8.184], [10.269, 0.332, 6.69], [8.254, 7.881, 8.511], [9.42, 2.779, 10.388], [8.756, 3.938, 7.946], [3.432, 5.638, 8.394], [9.342, 2.672, 8.777], [3.945, 10.277, 10.184], [1.127, 7.522, 13.65], [4.23, 4.487, 10.885], [3.763, 8.838, 10.842], [2.5, 5.996, 12.352], [8.399, 3.217, 12.947], [1.504, 6.507, 10.206], [0.407, 1.832, 6.645], [3.043, 1.366, 8.363], [9.001, 9.326, 8.494], [4.945, 4.82, 6.264], [0.233, 7.231, 5.595], [2.376, 8.668, 11.676], [9.237, 6.753, 6.033], [3.731, 7.766, 9.663], [8.638, 3.799, 6.319], [2.546, 6.866, 9.018], [3.883, 5.871, 6.839], [1.753, 7.31, 6.121], [1.494, 7.291, 11.879], [3.936, 5.2, 12.358], [3.768, 4.057, 13.595], [9.83, 2.774, 5.818], [2.514, 5.866, 5.943], [5.71, 3.415, 8.292], [0.488, 3.173, 12.463], [2.928, 3.629, 14.962], [7.04, 8.724, 6.117], [7.318, 3.002, 16.71], [2.18, 1.659, 10.811], [8.46, 1.379, 8.299], [5.361, 3.574, 9.955], [6.731, 3.955, 10.631], [4.424, 7.41, 6.863], [9.068, 6.983, 11.357], [5.634, 8.903, 5.313], [8.064, 6.145, 15.354], [9.542, 2.589, 12.023], [9.16, 6.843, 7.656], [8.917, 5.226, 5.606], [3.414, 1.274, 9.914], [8.218, 7.333, 10.0], [3.354, 1.25, 6.795], [6.888, 8.104, 7.639], [10.419, 7.825, 11.552], [7.098, 3.296, 6.022], [4.581, 2.198, 6.283], [8.854, 0.055, 7.449], [5.235, 6.117, 12.773], [7.283, 9.966, 12.949], [1.863, 7.658, 7.74], [0.024, 5.758, 17.584], [7.162, 4.93, 14.818], [0.597, 8.881, 14.389], [8.114, 7.74, 5.371], [9.19, 1.522, 22.672], [7.04, 3.335, 18.621], [5.282, 1.348, 15.441], [6.381, 1.519, 22.722], [9.19, 5.024, 22.67], [2.419, 2.081, 14.896], [1.451, 3.271, 20.911], [3.946, 8.52, 22.673], [7.902, 8.428, 19.013], [8.055, 4.994, 19.123], [4.16, 0.127, 18.591], [10.485, 10.269, 22.299], [2.988, 10.338, 16.911], [6.871, 1.038, 16.508], [3.941, 1.527, 22.668], [7.968, 1.39, 18.916], [7.818, 1.521, 21.2], [5.272, 8.98, 14.944], [3.982, 6.77, 20.714], [2.402, 7.115, 17.029], [9.196, 8.522, 22.673], [3.834, 0.551, 13.054], [10.447, 8.383, 18.714], [3.938, 5.024, 22.674], [6.38, 5.02, 22.724], [3.976, 3.278, 20.714], [6.608, 8.334, 16.715], [5.235, 6.771, 22.299], [1.45, 9.014, 17.556], [2.569, 5.022, 21.197], [0.864, 6.21, 15.92], [9.141, 6.697, 18.626], [3.701, 6.75, 18.534], [6.701, 3.271, 20.91], [10.488, 6.771, 22.295], [9.578, 0.986, 12.486], [7.968, 6.61, 16.943], [0.418, 8.293, 15.92], [9.656, 9.474, 13.992], [9.227, 3.27, 20.716], [3.813, 3.363, 18.421], [3.926, 0.046, 14.9], [7.818, 5.021, 21.199], [6.27, 8.219, 13.214], [9.23, 10.269, 20.715], [1.131, 5.022, 22.721], [0.3, 0.19, 17.595], [9.123, 10.124, 18.545], [1.13, 1.52, 22.726], [6.387, 8.522, 22.725], [6.704, 10.27, 20.907], [5.23, 3.271, 22.297], [5.688, 9.991, 17.496], [5.341, 1.875, 18.378], [6.706, 6.772, 20.913], [5.238, 10.269, 22.297], [1.454, 10.271, 20.911], [3.98, 10.268, 20.716], [3.76, 3.785, 16.379], [9.23, 6.772, 20.713], [1.706, 10.056, 14.444], [2.573, 8.522, 21.199], [2.567, 1.522, 21.2], [2.822, 1.614, 19.023], [2.776, 5.007, 19.035], [1.457, 6.773, 20.905], [1.627, 4.614, 15.039], [10.481, 3.27, 22.299], [5.293, 7.178, 17.576], [7.822, 8.521, 21.2], [1.137, 8.52, 22.722], [2.97, 8.667, 19.031], [8.06, 3.104, 14.801], [0.58, 4.653, 10.826], [9.421, 5.427, 11.588], [5.258, 0.436, 11.819], [8.138, 1.108, 14.833], [0.019, 4.747, 13.449], [7.313, 7.546, 14.908], [9.592, 5.896, 14.894], [5.751, 4.172, 15.956], [8.086, 9.848, 16.821], [1.48, 1.15, 16.396], [7.254, 4.956, 12.406], [1.748, 1.276, 12.825], [5.428, 4.498, 18.484]]}, "structure_after_r2SCAN": {"cell_angstrom": [10.5, 10.5, 28.0], "elements": "Si O Si O O O O O O Si O O Si O O O Si O O O Si O O O Si O O O O O Si O Si Si Si Si Si Si O O O O O Si Si O O O Si O O Si O Si Si O O Si O Si O O O O Si O O O O O Si O O Hf O O O O O O O O Hf Hf O Hf O O Hf O O O O O O O O O Hf Hf Hf Hf Hf Hf Hf O Hf O O O O O Hf Hf Hf Hf O O O Hf O O O Hf O O O Hf O O O O O Hf Hf O O O O Hf O Hf O O Li Li O Li O Li O O Li O Li Dy Dy O", "tags": "00101001100001000111111100000101000011100011011011010110011001000110111021122122111211212121211222121211122111121121221122221122221212211212122111111111111111", "positions_angstrom": [[4.132, 8.754, 5.975], [2.688, 8.373, 5.274], [8.687, 0.067, 13.421], [7.721, 10.191, 6.337], [7.965, 7.084, 12.47], [3.812, 10.216, 6.583], [1.936, 1.716, 6.094], [4.785, 2.072, 10.289], [5.182, 8.725, 11.643], [5.612, 3.394, 6.687], [0.353, 2.418, 8.184], [10.269, 0.332, 6.69], [8.254, 7.881, 8.511], [9.469, 2.794, 10.369], [8.756, 3.938, 7.946], [3.432, 5.638, 8.394], [9.342, 2.672, 8.777], [3.983, 10.262, 10.109], [1.289, 7.505, 13.632], [4.382, 4.554, 10.804], [3.833, 8.837, 10.794], [2.672, 6.027, 12.31], [8.564, 3.239, 12.924], [1.538, 6.477, 10.22], [0.407, 1.832, 6.645], [3.043, 1.366, 8.363], [9.001, 9.326, 8.494], [4.945, 4.82, 6.264], [0.233, 7.231, 5.595], [2.455, 8.668, 11.65], [9.237, 6.753, 6.033], [3.746, 7.752, 9.632], [8.638, 3.799, 6.319], [2.546, 6.866, 9.018], [3.883, 5.871, 6.839], [1.753, 7.31, 6.121], [1.602, 7.27, 11.847], [4.086, 5.225, 12.281], [3.998, 4.027, 13.454], [9.83, 2.774, 5.818], [2.514, 5.866, 5.943], [5.71, 3.415, 8.292], [0.582, 3.14, 12.404], [3.202, 3.583, 14.827], [7.04, 8.724, 6.117], [7.632, 2.888, 16.533], [2.159, 1.618, 10.753], [8.46, 1.379, 8.299], [5.422, 3.528, 9.936], [6.828, 3.76, 10.613], [4.424, 7.41, 6.863], [9.145, 6.961, 11.342], [5.634, 8.903, 5.313], [8.264, 6.173, 15.189], [9.642, 2.544, 11.969], [9.16, 6.843, 7.656], [8.917, 5.226, 5.606], [3.426, 1.256, 9.9], [8.255, 7.354, 10.018], [3.354, 1.25, 6.795], [6.888, 8.104, 7.639], [10.504, 7.781, 11.585], [7.098, 3.296, 6.022], [4.581, 2.198, 6.283], [8.854, 0.055, 7.449], [5.382, 6.143, 12.712], [7.37, 9.869, 12.81], [1.863, 7.658, 7.74], [0.418, 5.697, 17.364], [7.326, 4.964, 14.712], [0.693, 8.88, 14.314], [8.114, 7.74, 5.371], [9.56, 1.444, 22.48], [7.434, 3.243, 18.428], [5.47, 1.214, 15.279], [6.751, 1.441, 22.53], [9.561, 4.946, 22.477], [2.642, 2.06, 14.78], [1.821, 3.192, 20.718], [4.316, 8.442, 22.481], [8.205, 8.317, 18.78], [8.455, 4.902, 18.938], [4.444, 0.043, 18.393], [10.855, 10.191, 22.106], [3.24, 10.296, 16.762], [7.055, 0.95, 16.32], [4.311, 1.449, 22.476], [8.337, 1.338, 18.818], [8.188, 1.443, 21.007], [5.146, 8.868, 14.601], [4.352, 6.692, 20.521], [2.668, 7.109, 16.771], [9.567, 8.444, 22.48], [3.905, 0.548, 12.862], [10.765, 8.355, 18.574], [4.308, 4.946, 22.481], [6.75, 4.942, 22.531], [4.346, 3.199, 20.521], [7.071, 8.218, 16.905], [5.605, 6.693, 22.106], [1.729, 8.97, 17.353], [2.94, 4.944, 21.005], [1.117, 6.208, 15.62], [9.573, 6.576, 18.432], [3.934, 6.707, 18.29], [7.071, 3.193, 20.717], [10.858, 6.693, 22.102], [9.642, 0.932, 12.346], [8.35, 6.491, 16.817], [0.526, 8.286, 15.838], [9.76, 9.414, 13.853], [9.597, 3.192, 20.523], [4.187, 3.28, 18.228], [4.042, 0.0, 14.692], [8.188, 4.943, 21.006], [6.288, 8.106, 13.138], [9.6, 10.191, 20.522], [1.502, 4.943, 22.528], [0.612, 0.183, 17.452], [9.473, 10.11, 18.363], [1.501, 1.442, 22.534], [6.757, 8.444, 22.532], [7.074, 10.192, 20.714], [5.6, 3.193, 22.104], [5.956, 9.84, 17.324], [5.688, 1.75, 18.169], [7.076, 6.694, 20.72], [5.608, 10.191, 22.105], [1.824, 10.193, 20.718], [4.351, 10.19, 20.524], [4.084, 3.731, 16.214], [9.601, 6.694, 20.52], [1.786, 10.066, 14.384], [2.943, 8.444, 21.007], [2.937, 1.443, 21.007], [3.166, 1.561, 18.85], [3.148, 4.931, 18.844], [1.827, 6.695, 20.712], [1.935, 4.589, 14.945], [10.851, 3.192, 22.107], [5.57, 7.022, 17.397], [8.193, 8.443, 21.008], [1.508, 8.441, 22.53], [3.265, 8.601, 18.843], [8.189, 3.061, 14.71], [0.631, 4.597, 10.715], [9.492, 5.388, 11.471], [5.413, 0.336, 11.702], [8.263, 1.04, 14.648], [-0.195, 4.678, 13.239], [7.449, 7.6, 14.944], [9.782, 5.893, 14.695], [6.001, 4.362, 16.002], [8.392, 9.866, 16.704], [1.726, 1.158, 16.257], [7.338, 4.892, 12.302], [1.822, 1.262, 12.758], [5.823, 4.378, 18.244]]}, "notes_on_the_results": {"known_limit": "Where our DFT code holds a lanthanide's 4f shell in the core, it uses pslibrary's PAW files with an added f projector. That projector was set by agreement with VASP, so a repeat in VASP isn't wholly independent. "}, "run_times": ["melt and quench of 2 cells with the learned potential PET-MAD, 64 runs (158 atoms): 2,567 to 4,824 s each on 4 vCPUs (AMD EPYC, Intel Xeon).", "r²SCAN relaxation in our DFT code, 128 runs (158 atoms): 110 to 700 s each on 16 vCPUs (AMD EPYC, Intel Xeon).", "HSE06 single point in our DFT code, 4 runs (158 atoms): 462 to 659 s each on 16 vCPUs (AMD EPYC)."]}